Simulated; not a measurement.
{"formula": "Ca3SbP", "space_group": "C2/m", "property": "refractive index and optical absorption", "method": {"name": "r²SCAN+rVV10 by independent particles, moved to HSE06's gap, without excitons, local fields, phonons or spin–orbit coupling", "program": "dft", "known_error": "In our tests on 54 crystals with direct gaps over 1.2 eV, it missed the refractive index measured below the gap by 3% on average, while Abbe numbers were about a quarter too high, and absorption near the edge was often only half the measured."}, "notes": ["If p, d or f levels of Sb form a band edge, spin–orbit coupling mixes them, which can brighten a weak or forbidden transition, though not one that parity forbids, and can shrink the spread between polarisations.", "The onsets share the error of HSE06's gap. In our tests on 150 semiconductors to which it gave 1 to 4 eV, HSE06 missed the measured gap by 0.3 eV on average, and was up to about 1 eV too narrow in ionic ones.", "The remaining notes are on the crystal's structure and ground state.", "Without spin–orbit coupling, a narrow gap in r²SCAN+rVV10 of a compound of Sb, Te, Hg or Tl can be too wide as well as too narrow."], "caution": "Some of these results are doubtful; see the notes after them.", "structure": {"cell": {"a": 15.674, "b": 4.738, "c": 8.159, "beta": 112.72}, "sites": [["Ca", "2a", 0, 0, 0], ["Ca", "2c", 0, 0, 0.5], ["Ca", "4i", 0.2533, 0, 0.3198], ["Ca", "4i", 0.3567, 0, 0.041], ["Sb", "4i", 0.4081, 0, 0.7066], ["P", "4i", 0.1639, 0, 0.8139]], "relaxed_in": "r²SCAN+rVV10", "starting_structure": "a calculated one from the Alexandria database"}, "values": {"refractive_index_at_long_wavelengths": 2.89, "electronic_permittivity": 8.36, "refractive_index_at_589_nm": 3.64, "refractive_index_at_589_nm_by_polarisation": {"at 9° from a": 3.53, "nearly perpendicular to the ab plane": 3.6, "along b": 3.78}, "birefringence_at_long_wavelengths": 0.046, "birefringence_at_589_nm": 0.245, "abbe_number": null, "onset_of_direct_absorption_at_1_per_μm_eV": 2.11, "onset_above_band_gap_eV": 0.86, "onset_of_direct_absorption_at_10_per_μm_eV": 2.44, "direct_absorption_at_589_nm_per_μm": 0.84, "efficiency_of_an_ideal_solar_cell_0.5_μm_thick_by_direct_absorption_percent": 10.9}, "ground_state": {"method": "r²SCAN+rVV10", "program": "dft", "energy_above_hull_meV_per_atom": 47, "magnetic_order": "none"}, "notes_on_the_results": {"notes": ["Every transition is moved up by 0.34 eV, which makes the least direct gap 2.00 eV, as in HSE06. The band gap in HSE06 is 1.26 eV, and without phonons nothing is absorbed between the two.", "The transition across r²SCAN+rVV10's least direct gap, at Γ, is weak: its Kane energy 2|p|²/m is 0.15 eV, as a mean over polarisations. The first transition at that point whose mean Kane energy is 1 eV or more lies 0.27 eV higher.", "Some polarisation reaches 1 per μm at 2.06 eV, and at 2.20 eV all of them do, a spread of 0.14 eV. The first polarisation lies at 47° from a and the last at 22° from c, 88° apart.", "Up to 9 eV, the mean ε₂, smoothed by 0.1 eV, has a peak of 14 at 3.3 eV.", "Light of 589 nm lies above the direct gap, so the index there is the real part of a complex one, which we haven't tested and which can change fast with the wavelength. The mean index rises by 0.7722 from 656 to 486 nm, for an Abbe number of 3.4, which doesn't count, since the crystal absorbs at or near those wavelengths.", "Sunlight (AM1.5G) offers 37.3 mA/cm² above the band gap of 1.26 eV, of which a film 500 nm thick on a mirror, with no reflection at its front, absorbs 12.7 by direct transitions. With only the radiative loss of a perfect absorber with that gap, a film's efficiency would be 10.9%. With so indirect a gap a real film also absorbs with a phonon's help, as silicon does, and could be far more efficient.", "The remaining notes are on the crystal's structure and ground state.", "The crystal lies 47 meV per atom above another structure of this formula, one from Alexandria in space group Pnma."]}, "run_times": {"this_property": ["HSE06 single point with band energies (10 atoms, 72 k-points, bands at 3 k-points): 18 s on 16 vCPUs (AMD EPYC).", "r²SCAN+rVV10 single point with independent-particle optics (10 atoms, 72 k-points, 36-point k-mesh for the optics, 131 bands, k·p interpolation between the k-points): 80 s on 4 vCPUs (Intel Xeon).", "r²SCAN+rVV10 single point with independent-particle optics (10 atoms, 72 k-points, 1 k-point for the optics, 49 empty bands): 36 s on 4 vCPUs (Intel Xeon).", "Together these used 13 vCPU-minutes."]}}